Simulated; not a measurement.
{"material": "Nb on Ga₂AsP(110)", "family": "semiconductors under one contact", "design": {"semiconductor": "Ga2AsP", "face": "(110)", "contact": "Nb"}, "name": "Nb on Ga₂AsP(110)", "semiconductor": "Ga2AsP", "semiconductor_face": "(110)", "contact": "Nb", "contact_structure": "bcc", "contact_space_group": "Im-3m", "spin": "none, so any magnetic order is left out", "terminating_element": null, "segregated_element": null, "method": "Periodic cells of alternating semiconductor and contact, each with two interfaces and its own orientation of the contact, which takes the strain. The learned potential PET-MAD chose each cell's endings and arrangement. Our DFT code then relaxed all but the semiconductor's middle in r²SCAN (PAW, 480 eV). A barrier joins r²SCAN's Fermi level to the bulk's HSE06 band edges through the electrostatic potential in that middle, with spin–orbit coupling in the valence edge. It and the interface energy are means of the cell's two interfaces. The interface energy is against the bulk semiconductor and the strained contact, whose strain energy is the learned potential's, at the chemical potentials given, which are in the middle of any range that is left free, and against the pure element for any added atoms. That with no reservoir has each cell at the potentials that favour it least, of those that the two crystals allow with the difference between the two mixed elements held as given. A relaxation has settled once its forces are under 0.12 eV/Å and the next step promises under 0.03 eV, or once they are under 0.35 eV/Å and two steps have gained under 0.03 eV.", "check_against_measurements": {"summary": "The calculated electron barriers were compared with 84 published values, for cleanly laid metals and a few silicides on 16 semiconductors, and their difference between two semiconductors under one contact was 0.42 eV off (root mean square), or 0.38 eV without two partly finished cases. Diamond, SiC, GaN and ZnO were then set aside, as their barriers had been 0.6 to 1.2 eV off in separate checks of changing the contact, and on the other eleven it was 0.30 eV off, against 0.58 eV for predicting none, with barriers that were 0.16 eV too low on average, and nearly 0.4 eV on ZnS, ZnTe and CdTe. The difference between two contacts on one III–V crystal was worse than predicting none, and so was that between two nitrides or other such compounds on Si or Ge. On Ge, counting a later comparison, six of the seven contacts that were calculated under 0.35 eV measure 0.49 to 0.60. The ordered alloys, InAs, GaSb, AlSb, AlP, BP, BAs, BeTe, CdSe, the polar faces of CdS, compound contacts on any of these but Si and Ge, hole barriers, interface energies and the effect of changing the face are unchecked.", "properties": {"electron barrier": {"bar": "missed, with an error in a change of 0.42 eV, against a bar of 0.40 and 1.50 for predicting no change, once two partly finished cases are counted", "least_change_taken_as_resolved": "0.45 eV"}}, "failed": {"a barrier's change between two contacts on one III–V crystal": "an error in a change of 0.22 eV, against a bar of 0.40 and 0.17 for predicting no change", "a barrier's change between two nitrides or other such compounds on Si or Ge": "an error in a change of 0.36 eV, against a bar of 0.40 and 0.26 for predicting no change"}}, "notes": ["arsenic's chemical potential is against its layers as r²SCAN relaxed them, which lie much further apart than in grey arsenic", "every interface is clean and at 0 K; the search lets the outer 3 to 4 Å of each crystal mix, which for a reactive metal can take up most or all of the contact, as that may be only 11 Å thick", "the search is short and can miss the lowest arrangement, and the barriers have no image lowering or band bending", "the k-mesh is shifted to leave out the zone's centre, so states at a band's very edge aren't sampled; a negative barrier means that the Fermi level lies in the band, and its size is rough", "VASP supplied the band edges' small steps from the k-mesh to the true extrema, and the spin–orbit shift", "the two mixed elements' chemical potentials differ as the energies of formation of GaAs and GaP do, or as nearly as the contact allows", "Ga₂AsP is an ordered crystal, which stands for the alloy with equal parts"], "caution": "Some of these results are doubtful; see the notes after them.", "electron_barrier_eV": 0.95, "hole_barrier_eV": 0.86, "hse06_band_gap_eV": 1.81, "interface_energy_J_per_m2": 0.13, "interface_energy_with_no_reservoir_J_per_m2": 0.25, "values_are": "means over the cells", "cells_without_a_result": 0, "barrier_standard_error_eV": 0.17, "barrier_standard_error_is": "from these cells' scatter", "chemical_potentials_against_the_elements_eV": {"Ga": -0.44, "As": -0.44, "P": -0.59, "Nb": 0.0}, "cells": [{"contact_face": "(100)", "contact_strains_percent": [3.1, -2.8], "area_angstrom2": 65.6, "formula": "As20Ga38Nb51P21", "electron_barrier_eV": 1.12, "hole_barrier_eV": 0.68, "interface_energy_J_per_m2": -0.12, "rough_electron_barriers_at_the_semiconductors_upper_and_lower_faces_from_the_field_in_its_middle_eV": [1.31, 0.94], "depth_of_the_deepest_atom_whose_bonding_differs_from_the_bulks_angstrom": 4.0, "k_mesh": [4, 4, 1], "largest_force_eV_per_angstrom": 0.231, "relaxation_settled": true, "thickest_mixed_layer_angstrom": 2.1, "contact_atoms": 51, "contact_atoms_over_3.6_angstrom_from_the_semiconductors": 25, "structure_from_the_learned_potential": {"lattice_angstrom": [[3.93, 5.561, 0.0], [-7.861, 5.561, 0.0], [-0.612, 2.524, 39.139]], "species": ["Nb", "Nb", "Nb", "Nb", "Nb", "Nb", "Nb", "Nb", "Nb", "Nb", "Nb", "Nb", "P", "P", "P", "As", "Ga", "As", "Ga", "Nb", "Ga", "As", "Ga", "P", "P", "Ga", "P", "Ga", "Ga", "Ga", "Ga", "Ga", "As", "As", "As", "Ga", "P", "Ga", "P", "Ga", "P", "As", "Ga", "As", "Ga", "As", "Ga", "Ga", "P", "Ga", "P", "Ga", "P", "As", "Ga", "As", "Ga", "As", "Ga", "Ga", "P", "Ga", "P", "Ga", "P", "As", "Ga", "As", "Ga", "As", "Ga", "Ga", "P", "Ga", "P", "Ga", "P", "As", "As", "Ga", "As", "Ga", "Ga", "Ga", "Ga", "Ga", "Nb", "Nb", "Ga", "As", "As", "P", "P", "P", "Nb", "Nb", "Nb", "Nb", "Nb", "Nb", "Nb", "Nb", "Nb", "Nb", "Nb", "Nb", "Nb", "Nb", "Nb", "Nb", "Nb", "Nb", "Nb", "Nb", "Nb", "Nb", "Nb", "Nb", "Nb", "Nb", "Nb", "Nb", "Nb", "Nb", "Nb", "Nb", "Nb", "Nb", "Nb", "Nb"], "cartesian_positions_angstrom": [[-1.002, 1.716, -16.406], [-1.686, 6.376, -16.373], [-4.289, 8.23, -16.321], [-3.628, 3.598, -16.322], [0.951, 4.492, -16.313], [-6.258, 5.442, -16.229], [0.607, 6.863, -14.758], [1.266, 2.141, -14.636], [-1.348, 4.062, -14.652], [-3.927, 5.906, -14.534], [-2.018, 8.68, -14.478], [3.267, 4.962, -14.496], [-1.082, 1.752, -13.774], [-1.594, 6.346, -13.706], [-4.339, 8.164, -13.64], [-3.615, 3.524, -13.452], [0.956, 4.585, -13.403], [-6.209, 5.455, -13.268], [-2.247, 8.077, -11.853], [0.004, 1.136, -11.635], [-4.825, 9.469, -11.603], [-0.346, 3.847, -11.519], [-2.861, 3.68, -11.09], [-5.726, 7.32, -10.278], [1.824, 7.129, -10.083], [-3.929, 5.649, -9.97], [-1.962, 7.007, -9.774], [-0.006, 5.649, -9.837], [-3.69, 10.845, -9.608], [-5.932, 8.236, -8.026], [-1.994, 2.746, -7.951], [-1.88, 8.313, -7.79], [-3.933, 4.279, -7.882], [0.003, 4.169, -7.894], [-3.932, 9.606, -7.652], [-3.937, 5.621, -5.877], [-1.937, 6.922, -5.878], [-0.011, 0.105, -5.835], [-5.902, 6.97, -5.958], [0.024, 5.581, -5.898], [1.95, 6.978, -5.946], [-3.93, 4.171, -3.931], [-1.965, 8.293, -3.931], [-3.93, 9.732, -3.931], [-5.896, 8.293, -3.931], [0.0, 4.171, -3.931], [-1.965, 2.732, -3.931], [-3.93, 5.61, -1.965], [-1.965, 6.951, -1.965], [0.0, 0.049, -1.965], [-5.896, 6.951, -1.965], [0.0, 5.61, -1.965], [1.965, 6.951, -1.965], [-3.93, 4.171, 0.0], [-1.965, 8.293, 0.0], [-3.93, 9.732, 0.0], [-5.896, 8.293, 0.0], [0.0, 4.171, 0.0], [-1.965, 2.732, 0.0], [-3.93, 5.61, 1.965], [-1.965, 6.951, 1.965], [0.0, 0.049, 1.965], [-5.896, 6.951, 1.965], [0.0, 5.61, 1.965], [1.965, 6.951, 1.965], [-3.93, 4.171, 3.931], [-1.965, 8.293, 3.931], [-3.93, 9.732, 3.931], [-5.896, 8.293, 3.931], [0.0, 4.171, 3.931], [-1.965, 2.732, 3.931], [-3.961, 5.612, 5.904], [-1.996, 6.979, 5.892], [0.036, -0.05, 5.984], [-5.93, 6.968, 5.939], [-0.01, 5.74, 5.749], [2.011, 6.958, 5.903], [-4.058, 4.211, 7.9], [-3.816, 9.526, 7.98], [-1.983, 2.961, 7.687], [-0.017, 4.436, 7.812], [-5.96, 8.301, 7.933], [-1.79, 7.849, 8.162], [-7.818, 5.795, 9.57], [-3.516, 5.926, 9.662], [1.302, 7.241, 9.773], [-0.81, 5.73, 9.942], [-0.146, 2.881, 9.943], [-5.538, 7.334, 10.406], [-3.996, 3.8, 11.633], [0.879, 4.61, 11.605], [-6.673, 5.462, 11.855], [-2.096, 6.63, 11.84], [-1.275, 1.848, 11.91], [-1.626, 4.237, 12.638], [0.297, 7.001, 12.646], [-4.352, 6.117, 12.745], [0.996, 2.298, 12.8], [-2.3, 8.85, 12.924], [2.968, 5.144, 12.988], [-3.944, 3.775, 14.465], [0.622, 4.682, 14.489], [-1.975, 6.527, 14.507], [-4.596, 8.38, 14.569], [-1.327, 1.924, 14.542], [-6.55, 5.61, 14.609], [-2.292, 8.857, 16.174], [0.311, 7.008, 16.111], [2.923, 5.152, 16.204], [-4.27, 6.077, 16.151], [-1.65, 4.232, 16.079], [0.971, 2.384, 16.177], [-4.597, 8.399, 17.872], [-1.963, 6.546, 17.811], [0.646, 4.698, 17.844], [-6.552, 5.633, 17.877], [-3.932, 3.764, 17.826], [-1.321, 1.919, 17.843], [0.984, 2.386, 19.532], [-4.258, 6.1, 19.497], [-1.631, 4.234, 19.477], [2.951, 5.172, 19.525], [-2.292, 8.875, 19.49], [0.332, 7.018, 19.474], [-1.301, 1.918, 21.21], [-6.545, 5.659, 21.22], [-3.927, 3.778, 21.146], [0.67, 4.712, 21.207], [-4.588, 8.417, 21.223], [-1.949, 6.571, 21.142]]}, "structure_relaxed_in_r2scan": {"lattice_angstrom": [[3.93, 5.561, 0.0], [-7.861, 5.561, 0.0], [-0.589, 2.537, 39.102]], "species": ["Nb", "Nb", "Nb", "Nb", "Nb", "Nb", "Nb", "Nb", "Nb", "Nb", "Nb", "Nb", "P", "P", "P", "As", "Ga", "As", "Ga", "Nb", "Ga", "As", "Ga", "P", "P", "Ga", "P", "Ga", "Ga", "Ga", "Ga", "Ga", "As", "As", "As", "Ga", "P", "Ga", "P", "Ga", "P", "As", "Ga", "As", "Ga", "As", "Ga", "Ga", "P", "Ga", "P", "Ga", "P", "As", "Ga", "As", "Ga", "As", "Ga", "Ga", "P", "Ga", "P", "Ga", "P", "As", "Ga", "As", "Ga", "As", "Ga", "Ga", "P", "Ga", "P", "Ga", "P", "As", "As", "Ga", "As", "Ga", "Ga", "Ga", "Ga", "Ga", "Nb", "Nb", "Ga", "As", "As", "P", "P", "P", "Nb", "Nb", "Nb", "Nb", "Nb", "Nb", "Nb", "Nb", "Nb", "Nb", "Nb", "Nb", "Nb", "Nb", "Nb", "Nb", "Nb", "Nb", "Nb", "Nb", "Nb", "Nb", "Nb", "Nb", "Nb", "Nb", "Nb", "Nb", "Nb", "Nb", "Nb", "Nb", "Nb", "Nb", "Nb", "Nb"], "cartesian_positions_angstrom": [[-1.047, 1.71, -16.4], [-1.715, 6.358, -16.362], [-4.314, 8.216, -16.322], [-3.655, 3.585, -16.32], [0.918, 4.482, -16.326], [-6.283, 5.429, -16.253], [0.588, 6.822, -14.736], [1.237, 2.127, -14.702], [-1.362, 4.042, -14.655], [-3.953, 5.893, -14.536], [-2.051, 8.653, -14.479], [3.235, 4.961, -14.548], [-1.093, 1.727, -13.772], [-1.629, 6.33, -13.696], [-4.373, 8.159, -13.658], [-3.646, 3.51, -13.468], [0.958, 4.526, -13.378], [-6.256, 5.453, -13.308], [-2.182, 8.198, -11.773], [0.071, 1.189, -11.644], [-4.7, 9.366, -11.601], [-0.351, 3.884, -11.484], [-2.856, 3.732, -11.157], [-5.731, 7.237, -10.192], [1.836, 7.168, -10.109], [-3.912, 5.64, -9.959], [-1.928, 6.973, -9.748], [0.036, 5.654, -9.825], [-3.774, 10.882, -9.624], [-5.928, 8.238, -7.986], [-1.984, 2.749, -7.961], [-1.881, 8.296, -7.796], [-3.934, 4.261, -7.871], [0.014, 4.177, -7.876], [-3.929, 9.613, -7.67], [-3.927, 5.62, -5.883], [-1.938, 6.931, -5.869], [-0.009, 0.096, -5.844], [-5.898, 6.96, -5.939], [0.024, 5.589, -5.891], [1.958, 6.981, -5.942], [-3.93, 4.171, -3.931], [-1.965, 8.293, -3.931], [-3.93, 9.732, -3.931], [-5.896, 8.293, -3.931], [0.0, 4.171, -3.931], [-1.965, 2.732, -3.931], [-3.93, 5.61, -1.965], [-1.965, 6.951, -1.965], [0.0, 0.049, -1.965], [-5.896, 6.951, -1.965], [0.0, 5.61, -1.965], [1.965, 6.951, -1.965], [-3.93, 4.171, 0.0], [-1.965, 8.293, 0.0], [-3.93, 9.732, 0.0], [-5.896, 8.293, 0.0], [0.0, 4.171, 0.0], [-1.965, 2.732, 0.0], [-3.93, 5.61, 1.965], [-1.965, 6.951, 1.965], [0.0, 0.049, 1.965], [-5.896, 6.951, 1.965], [0.0, 5.61, 1.965], [1.965, 6.951, 1.965], [-3.93, 4.171, 3.931], [-1.965, 8.293, 3.931], [-3.93, 9.732, 3.931], [-5.896, 8.293, 3.931], [0.0, 4.171, 3.931], [-1.965, 2.732, 3.931], [-3.938, 5.63, 5.9], [-1.965, 6.983, 5.878], [0.042, -0.032, 5.978], [-5.916, 6.976, 5.932], [0.018, 5.737, 5.746], [2.03, 6.981, 5.904], [-4.003, 4.228, 7.898], [-3.788, 9.507, 7.936], [-1.91, 2.956, 7.742], [0.074, 4.502, 7.854], [-5.964, 8.318, 7.932], [-1.736, 7.841, 8.152], [-7.814, 5.792, 9.485], [-3.557, 6.011, 9.658], [1.198, 7.283, 9.814], [-0.902, 5.707, 9.917], [-0.159, 2.841, 9.955], [-5.564, 7.326, 10.417], [-4.033, 3.757, 11.664], [0.785, 4.573, 11.649], [-6.706, 5.397, 11.854], [-2.117, 6.543, 11.886], [-1.317, 1.784, 11.878], [-1.666, 4.169, 12.685], [0.265, 6.952, 12.668], [-4.405, 6.068, 12.754], [0.957, 2.208, 12.8], [-2.343, 8.783, 12.926], [2.927, 5.082, 12.973], [-3.975, 3.73, 14.506], [0.608, 4.624, 14.507], [-1.995, 6.492, 14.529], [-4.632, 8.329, 14.561], [-1.352, 1.859, 14.54], [-6.592, 5.545, 14.606], [-2.307, 8.83, 16.173], [0.304, 6.986, 16.123], [2.904, 5.126, 16.192], [-4.288, 6.056, 16.149], [-1.656, 4.209, 16.1], [0.946, 2.342, 16.168], [-4.607, 8.397, 17.858], [-1.966, 6.56, 17.79], [0.646, 4.708, 17.82], [-6.562, 5.625, 17.86], [-3.924, 3.768, 17.804], [-1.329, 1.925, 17.802], [0.98, 2.397, 19.53], [-4.263, 6.132, 19.501], [-1.626, 4.268, 19.45], [2.942, 5.189, 19.517], [-2.301, 8.884, 19.485], [0.329, 7.042, 19.459], [-1.306, 1.942, 21.168], [-6.558, 5.664, 21.179], [-3.928, 3.796, 21.123], [0.654, 4.725, 21.147], [-4.583, 8.431, 21.181], [-1.956, 6.585, 21.107]]}}, {"contact_face": "(110)", "contact_strains_percent": [-2.8, -2.8], "area_angstrom2": 43.7, "formula": "As15Ga28Nb35P14", "electron_barrier_eV": 0.78, "hole_barrier_eV": 1.03, "interface_energy_J_per_m2": 0.37, "rough_electron_barriers_at_the_semiconductors_upper_and_lower_faces_from_the_field_in_its_middle_eV": [0.62, 0.94], "k_mesh": [6, 4, 1], "largest_force_eV_per_angstrom": 0.091, "relaxation_settled": true, "thickest_mixed_layer_angstrom": 2.9, "contact_atoms": 35, "contact_atoms_over_3.6_angstrom_from_the_semiconductors": 14, "structure_from_the_learned_potential": {"lattice_angstrom": [[0.0, 5.561, 0.0], [-7.861, 0.0, 0.0], [-3.947, 1.459, 40.976]], "species": ["Nb", "Nb", "Nb", "Nb", "Nb", "Nb", "As", "Nb", "Nb", "Nb", "Nb", "Nb", "As", "Nb", "As", "Ga", "Ga", "P", "Ga", "Ga", "P", "Ga", "Ga", "As", "As", "Ga", "P", "Ga", "P", "As", "Ga", "As", "Ga", "Ga", "P", "Ga", "P", "As", "Ga", "As", "Ga", "Ga", "P", "Ga", "P", "As", "Ga", "As", "Ga", "Ga", "P", "Ga", "P", "As", "As", "Ga", "Ga", "Ga", "Ga", "P", "P", "Ga", "As", "Nb", "Ga", "As", "Nb", "P", "Nb", "Nb", "Nb", "Ga", "Ga", "P", "Nb", "Nb", "Nb", "Nb", "Nb", "Nb", "Nb", "Nb", "Nb", "Nb", "Nb", "Nb", "Nb", "Nb", "Nb", "Nb", "Nb", "Nb"], "cartesian_positions_angstrom": [[-1.873, 0.551, -16.813], [-1.765, 3.304, -16.727], [-4.42, 2.369, -16.564], [-4.462, 5.136, -16.555], [-6.985, 4.227, -16.526], [-7.023, 1.5, -16.525], [-0.569, 5.52, -14.686], [-2.899, 4.121, -14.33], [-2.932, 1.38, -14.227], [-5.457, 3.188, -13.993], [-5.798, 0.406, -13.979], [-0.32, 2.69, -13.965], [-3.899, 5.274, -12.245], [-1.177, 5.71, -12.16], [-6.919, 4.236, -12.064], [-2.146, 2.94, -11.906], [-6.679, 1.75, -11.804], [-2.092, 1.526, -9.976], [0.013, 5.466, -9.805], [-4.011, 5.724, -9.796], [-5.992, 1.356, -9.615], [-1.93, 2.69, -7.878], [-5.886, 2.78, -7.779], [-3.886, 4.157, -7.931], [-0.018, 4.143, -7.801], [-3.922, 0.017, -5.917], [-5.881, 1.376, -5.875], [-0.009, 0.066, -5.871], [-1.98, 1.378, -5.908], [-3.93, 4.171, -3.931], [-5.896, 2.732, -3.931], [0.0, 4.171, -3.931], [-1.965, 2.732, -3.931], [-3.93, 0.049, -1.965], [-5.896, 1.39, -1.965], [0.0, 0.049, -1.965], [-1.965, 1.39, -1.965], [-3.93, 4.171, 0.0], [-5.896, 2.732, 0.0], [0.0, 4.171, 0.0], [-1.965, 2.732, 0.0], [-3.93, 0.049, 1.965], [-5.896, 1.39, 1.965], [0.0, 0.049, 1.965], [-1.965, 1.39, 1.965], [-3.93, 4.171, 3.931], [-5.896, 2.732, 3.931], [0.0, 4.171, 3.931], [-1.965, 2.732, 3.931], [-3.951, 0.031, 5.895], [-5.891, 1.393, 5.925], [0.013, 0.044, 5.893], [-1.976, 1.357, 5.859], [-7.851, 4.124, 7.865], [-3.955, 4.194, 7.909], [-2.006, 2.75, 7.746], [-5.882, 2.708, 7.909], [-7.78, 5.663, 9.744], [-3.94, 5.7, 9.846], [-1.846, 1.42, 9.721], [-5.938, 1.546, 9.996], [-1.03, 3.346, 10.868], [-4.326, 4.028, 12.011], [-2.179, 5.55, 12.064], [-4.326, 1.347, 12.257], [-7.404, 5.279, 12.364], [-6.517, 2.7, 12.47], [-1.202, 2.185, 12.994], [-5.497, 5.339, 14.167], [-3.317, 2.985, 14.291], [-0.459, 3.971, 14.58], [-2.834, 5.704, 14.809], [-0.133, 1.154, 14.906], [-5.828, 2.709, 14.938], [-4.502, 1.188, 16.797], [-4.454, 3.971, 16.844], [-1.887, 2.012, 16.92], [-1.825, 4.75, 17.05], [-7.128, 2.925, 17.07], [-7.056, 5.654, 17.094], [-0.562, 3.867, 19.489], [-0.577, 1.09, 19.454], [-3.167, 5.731, 19.389], [-5.746, 4.792, 19.401], [-3.191, 2.938, 19.379], [-5.785, 2.008, 19.396], [-1.842, 4.781, 21.928], [-1.871, 1.995, 21.946], [-4.455, 1.078, 21.863], [-7.108, 5.731, 21.869], [-4.453, 3.866, 21.883], [-7.131, 2.956, 21.848]]}, "structure_relaxed_in_r2scan": {"lattice_angstrom": [[0.0, 5.561, 0.0], [-7.861, 0.0, 0.0], [-3.922, 1.496, 40.969]], "species": ["Nb", "Nb", "Nb", "Nb", "Nb", "Nb", "As", "Nb", "Nb", "Nb", "Nb", "Nb", "As", "Nb", "As", "Ga", "Ga", "P", "Ga", "Ga", "P", "Ga", "Ga", "As", "As", "Ga", "P", "Ga", "P", "As", "Ga", "As", "Ga", "Ga", "P", "Ga", "P", "As", "Ga", "As", "Ga", "Ga", "P", "Ga", "P", "As", "Ga", "As", "Ga", "Ga", "P", "Ga", "P", "As", "As", "Ga", "Ga", "Ga", "Ga", "P", "P", "Ga", "As", "Nb", "Ga", "As", "Nb", "P", "Nb", "Nb", "Nb", "Ga", "Ga", "P", "Nb", "Nb", "Nb", "Nb", "Nb", "Nb", "Nb", "Nb", "Nb", "Nb", "Nb", "Nb", "Nb", "Nb", "Nb", "Nb", "Nb", "Nb"], "cartesian_positions_angstrom": [[-1.841, 0.566, -16.777], [-1.76, 3.316, -16.7], [-4.395, 2.367, -16.556], [-4.427, 5.142, -16.568], [-6.956, 4.2, -16.596], [-7.001, 1.48, -16.577], [-0.506, 5.433, -14.686], [-2.886, 4.151, -14.26], [-2.926, 1.426, -14.232], [-5.539, 3.207, -14.072], [-5.72, 0.451, -14.046], [-0.322, 2.611, -14.014], [-3.904, 5.358, -12.258], [-1.192, 5.713, -12.161], [-6.857, 4.246, -11.999], [-1.971, 2.93, -11.868], [-6.714, 1.746, -11.84], [-2.062, 1.549, -9.941], [-0.048, 5.48, -9.768], [-4.02, 5.78, -9.833], [-6.048, 1.356, -9.633], [-1.951, 2.693, -7.856], [-5.898, 2.794, -7.812], [-3.898, 4.179, -7.96], [-0.041, 4.144, -7.783], [-3.935, 0.015, -5.934], [-5.881, 1.395, -5.885], [-0.006, 0.08, -5.876], [-1.989, 1.376, -5.887], [-3.93, 4.171, -3.931], [-5.896, 2.732, -3.931], [0.0, 4.171, -3.931], [-1.965, 2.732, -3.931], [-3.93, 0.049, -1.965], [-5.896, 1.39, -1.965], [0.0, 0.049, -1.965], [-1.965, 1.39, -1.965], [-3.93, 4.171, 0.0], [-5.896, 2.732, 0.0], [0.0, 4.171, 0.0], [-1.965, 2.732, 0.0], [-3.93, 0.049, 1.965], [-5.896, 1.39, 1.965], [0.0, 0.049, 1.965], [-1.965, 1.39, 1.965], [-3.93, 4.171, 3.931], [-5.896, 2.732, 3.931], [0.0, 4.171, 3.931], [-1.965, 2.732, 3.931], [-3.96, 0.035, 5.901], [-5.894, 1.406, 5.922], [0.018, 0.05, 5.904], [-1.977, 1.358, 5.854], [-7.851, 4.135, 7.869], [-3.958, 4.195, 7.905], [-1.998, 2.754, 7.737], [-5.888, 2.696, 7.933], [-7.819, 5.672, 9.768], [-3.923, 5.652, 9.874], [-1.846, 1.448, 9.714], [-5.936, 1.506, 9.993], [-1.156, 3.349, 10.921], [-4.362, 4.08, 12.098], [-2.212, 5.577, 12.036], [-4.334, 1.417, 12.226], [-7.427, 5.243, 12.398], [-6.554, 2.713, 12.535], [-1.23, 2.162, 13.049], [-5.549, 5.461, 14.205], [-3.312, 3.065, 14.389], [-0.464, 3.959, 14.613], [-2.846, 5.757, 14.797], [-0.19, 1.144, 14.96], [-5.833, 2.759, 14.959], [-4.464, 1.194, 16.819], [-4.415, 3.978, 16.845], [-1.865, 2.061, 16.965], [-1.797, 4.789, 17.012], [-7.085, 2.927, 17.106], [-7.021, 5.631, 17.082], [-0.538, 3.873, 19.518], [-0.529, 1.095, 19.496], [-3.13, 5.731, 19.374], [-5.702, 4.822, 19.411], [-3.162, 2.947, 19.39], [-5.745, 2.026, 19.409], [-1.793, 4.793, 21.924], [-1.816, 2.022, 21.921], [-4.415, 1.124, 21.852], [-7.06, 5.724, 21.891], [-4.417, 3.913, 21.853], [-7.089, 2.95, 21.872]]}}], "notes_on_the_results": {"notes": ["in cell 1 the two interfaces together are rich in the semiconductor's anions, as the search could choose among a face's endings and add atoms; a real contact with fewer to draw on could have another barrier", "in all of its cells the two crystals have mixed, so the interface isn't abrupt: the barrier there is that of the mixed layer found, and not of the contact's own crystal and face, and the interface energy includes the heat of that reaction, as far as this thin cell and short search let it go", "the search could add or remove atoms at the chemical potentials given, as if from a reservoir, and the interface energy includes what that gained; had the two crystals been their only source, with pure elements left over or the alloy's proportions shifted, the same cells would give 0.25 J/m², or less if those elements reacted in turn"]}, "run_times": ["structure search with the learned potential PET-MAD, 4 runs (92 to 181 atoms): 451 to 1,200 s each on 16 vCPUs (AMD EPYC).", "r²SCAN relaxation in our DFT code, 2 runs (92 to 130 atoms): 95 to 297 s each on 16 vCPUs (AMD EPYC, Intel Xeon).", "r²SCAN single point in our DFT code (130 atoms): 779 s on 16 vCPUs (AMD EPYC).", "r²SCAN single point in our DFT code (92 atoms): 216 s on 16 vCPUs (AMD EPYC)."]}